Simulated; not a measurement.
{"formula": "BaAgScSe2S", "space_group": "Cmcm", "property": "spin–orbit splittings at the band edges", "method": {"name": "r²SCAN with spin–orbit coupling", "program": "dft", "known_error": "In our tests on 11 semiconductors with no atom heavier than tellurium, r²SCAN's split-off energies were typically 5% under the measured ones (in Carrier and Wei, arXiv:cond-mat/0403409), while its gaps are usually too narrow, and its spin splittings have had only one test against measurement (Sakano et al., arXiv:1205.3005)."}, "notes": ["The bands, and so the gap, were made self-consistent with spin–orbit coupling, with no atom moved.", "The crystal has an inversion, which with time reversal keeps every level twofold, so no band's spins are split.", "Coordinates of k are in the reciprocal axes of the conventional cell.", "The remaining notes are on the crystal's structure and ground state.", "r²SCAN puts Cu's and Ag's filled d levels too high, so such a compound's gap is typically 0.6 to 1.1 eV too narrow, and can close."], "structure": {"cell": {"a": 4.128, "b": 13.906, "c": 10.249}, "sites": [["Ag", "4c", 0, 0.47, 0.25], ["Ba", "4c", 0, 0.7429, 0.25], ["Sc", "4a", 0, 0, 0], ["Se", "8f", 0, 0.3674, 0.0411], ["S", "4c", 0, 0.0711, 0.25]], "relaxed_in": "r²SCAN", "starting_structure": "a calculated one from the Open Quantum Materials Database"}, "values": {"r²SCAN_gap_without_the_coupling_eV": 1.29, "r²SCAN_gap_with_the_coupling_eV": 1.26, "valence_top_at": "Γ", "conduction_bottom_at": "zone-boundary point k = (0, 1, 0)", "valence_split_off_energy_eV": 0.21, "valence_spin_splitting_meV": 0, "valence_spin_splitting_coefficient_α_eV_Å": 0, "conduction_spin_splitting_meV": 0, "conduction_spin_splitting_coefficient_α_eV_Å": 0}, "ground_state": {"method": "r²SCAN", "program": "dft", "energy_above_hull_meV_per_atom": 35, "magnetic_order": "none"}, "notes_on_the_results": {"notes": ["Without the coupling, the valence edge at Γ has three levels within 211 meV. With it, the second pair of levels there lies 145 meV lower than the first, and the third 328 meV lower. That fits one threefold level which the crystal field has split, with a split-off energy of 212 meV, though the levels' orbitals weren't examined.", "Without the coupling, the conduction edge isn't a threefold level that lies clear of the other bands, so it gets no split-off energy."]}, "run_times": {"this_property": ["r²SCAN+SOC single point with band energies (12 atoms, 48 k-points, with a search for the band edges over many further k-points): 18 s on 16 vCPUs (AMD EPYC)."]}}